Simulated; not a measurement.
{"formula": "CrPd14Cu", "space_group": "P4/mmm", "property": "plasma frequency and Fermi velocity", "method": {"name": "r²SCAN", "program": "The DFT code and BoltzTraP2 26.3.1", "known_error": "In our tests on 28 metals, its plasma frequencies missed the measured ones by 13% in the median and were mostly too high, most of all in the magnets Fe and FeSn, at 1.7 and 2.6 times the measured."}, "notes": ["The sums over the Fermi surface are at 300 K, without spin–orbit coupling. The plasma frequency is Drude's, unscreened. All electrons are taken to have one mean free path λ, which isn't calculated. Correlations that make electrons heavier are left out.", "These are the figures of the magnetic order that is given, and can change much with that order.", "The remaining notes are on the crystal's structure and ground state.", "r²SCAN puts the magnetic metals Cr, Fe and Co too low in energy beside many of their compounds, so one that has been made can seem unstable, most of all where that element is among its competing phases.", "r²SCAN can give a metal moments that are too large, or that the real one lacks, and can choose the wrong order."], "caution": "Some of these results are doubtful; see the notes after them.", "structure": {"cell": {"a": 5.501, "c": 7.763}, "sites": [["Cr", "1a", 0, 0, 0], ["Pd", "1b", 0, 0, 0.5], ["Pd", "1d", 0.5, 0.5, 0.5], ["Pd", "2e", 0, 0.5, 0.5], ["Pd", "2f", 0, 0.5, 0], ["Pd", "8r", 0.2499, 0.2499, 0.2439], ["Cu", "1c", 0.5, 0.5, 0]], "relaxed_in": "r²SCAN", "starting_structure": "a calculated one from the Alexandria database"}, "values": {"plasma_frequency_eV": 4.72, "rms_fermi_velocity_1e5_m_per_s": 3.03, "resistivity_times_mean_free_path_1e-16_ohm_m2": 8.14, "lowest_plasma_frequency_eV": 4.3, "highest_plasma_frequency_eV": 4.92, "resistivity_times_mean_free_path_along_best_axis_1e-16_ohm_m2": 7.75, "resistivity_times_mean_free_path_along_worst_axis_1e-16_ohm_m2": 9.06, "spin_polarisation_of_current_percent": 1}, "ground_state": {"method": "r²SCAN", "program": "dft", "energy_above_hull_meV_per_atom": 5, "magnetic_order": "ferromagnetic"}, "notes_on_the_results": {"notes": ["The plasma frequency is 4.92 eV in the ab plane and 4.30 along c, with a root mean square of 4.72.", "The resistivity times λ is 7.75 × 10⁻¹⁶ Ω m² in the ab plane and 9.06 along c, with a harmonic mean of 8.14.", "The mean plasma frequency is 3.35 eV for the majority spin and 3.32 eV for the minority spin, which add in squares. In these sums the two spins have 1.01 and 0.35 states per eV and atom, with root-mean-square velocities of 2.49 and 4.20 × 10⁵ m/s. With one relaxation time, the current's spin polarisation is 1%, in favour of the majority spin.", "A check of the slopes at some points suggests that the interpolation makes the plasma frequency about 5% too low."]}, "run_times": {"this_property": ["r²SCAN single point with band energies, 82 runs (16 atoms, 1,152 k-points, spin-polarised): from 48 s (bands at 42 k-points) to 4.8 min (bands at 160 k-points) on 16 vCPUs, summing to 2.0 h.", "BoltzTraP2, band interpolation and Boltzmann transport, 5 runs (16 atoms): from 12 s (41 bands, 42 irreducible k-points) to 43 s (41 bands, 1,443 irreducible k-points) on 4 vCPUs, summing to 2.0 min.", "BoltzTraP2, band interpolation and Boltzmann transport, 2 runs (16 atoms, 41 bands): 1.9 min (3,825 irreducible k-points) and 14 min (10,200 irreducible k-points) on 32 vCPUs (AMD EPYC).", "Together these used 41 vCPU-hours."]}}